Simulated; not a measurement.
{"formula": "C4H20Cl4CoN2O4", "space_group": "P-1", "property": "electric field gradients and quadrupole couplings", "method": {"name": "r²SCAN+U+rVV10 (U = 2.3 eV on Co)", "program": "dft", "known_error": "In our tests on 74 crystals, none a known magnet or with a U, 83 quadrupole couplings lay typically 10% from the measured ones, but small ones can be far off, and in four salts with nearly degenerate d orbitals Fe's Mössbauer splittings were mostly 1.6 to 3 times too large."}, "notes": ["The gradients are for atoms at rest. Vzz is the tensor's principal value of largest size. A coupling is the size of eQVzz/h, for the isotope's tabulated quadrupole moment Q (Stone, IAEA, INDC(NDS)-0833, 2021). A site's number counts its element's sites in the structure's order.", "The gradients are those of the magnetic state, whose order, uneven filling of the orbitals or slight distortion can give a site a gradient or an asymmetry that the structure's symmetry forbids. Where it makes a site's atoms differ, the largest is given. An NQR line leaves out the hyperfine field of that order, which would split it.", "Our tests had no ²H, and no ¹⁴N in a molecule. Where water or a CH₃, NH₃ or NH₄ group turns, a measured coupling is an average, and can be far smaller.", "The remaining notes are on the crystal's structure and ground state.", "In our tests on oxides, the gap in r²SCAN with a U missed measured ones by 0.5 eV on average, and was about as often too wide as too narrow.", "r²SCAN+U+rVV10 can choose the wrong magnetic order, or give one to a crystal that really has none."], "caution": "Some of these results are doubtful; see the notes after them.", "structure": {"cell": {"a": 6.227, "b": 6.551, "c": 8.347, "alpha": 83.02, "beta": 86.02, "gamma": 85.74}, "sites": [["N", "2i", 0.309, 0.2568, 0.4266], ["H", "2i", 0.0384, 0.4988, 0.2283], ["H", "2i", 0.0893, 0.8061, 0.73], ["H", "2i", 0.1715, 0.4367, 0.0446], ["H", "2i", 0.2146, 0.8024, 0.2349], ["H", "2i", 0.2205, 0.3689, 0.4829], ["H", "2i", 0.231, 0.1225, 0.4505], ["H", "2i", 0.3941, 0.8466, 0.1013], ["H", "2i", 0.4362, 0.1948, 0.1978], ["H", "2i", 0.4567, 0.2344, 0.4787], ["H", "2i", 0.4435, 0.4549, 0.2367], ["Co", "1a", 0, 0, 0], ["C", "2i", 0.1348, 0.3788, 0.1706], ["C", "2i", 0.3449, 0.3221, 0.25], ["O", "2i", 0.0086, 0.2046, 0.173], ["O", "2i", 0.2417, 0.8181, 0.1172], ["Cl", "2i", 0.2088, 0.7504, 0.4907], ["Cl", "2i", 0.277, 0.1623, 0.8174]], "relaxed_in": "r²SCAN+U+rVV10 (U = 2.3 eV on Co)", "starting_structure": "a measured one from the Crystallography Open Database"}, "values": {"sites": {"N": {"Vzz_1e21_V_per_m2": 1.62, "asymmetry": 0.67, "isotope": "14N", "quadrupole_coupling_size_MHz": 0.803, "highest_NQR_line_MHz": 0.737}, "H1": {"Vzz_1e21_V_per_m2": 2.62, "asymmetry": 0.08, "isotope": "2H", "quadrupole_coupling_size_MHz": 0.181, "highest_NQR_line_MHz": 0.14}, "H2": {"Vzz_1e21_V_per_m2": 3.55, "asymmetry": 0.16, "isotope": "2H", "quadrupole_coupling_size_MHz": 0.245, "highest_NQR_line_MHz": 0.193}, "H3": {"Vzz_1e21_V_per_m2": 2.7, "asymmetry": 0.08, "isotope": "2H", "quadrupole_coupling_size_MHz": 0.187, "highest_NQR_line_MHz": 0.144}, "H4": {"Vzz_1e21_V_per_m2": 3.54, "asymmetry": 0.12, "isotope": "2H", "quadrupole_coupling_size_MHz": 0.245, "highest_NQR_line_MHz": 0.191}, "H5": {"Vzz_1e21_V_per_m2": 3.08, "asymmetry": 0.03, "isotope": "2H", "quadrupole_coupling_size_MHz": 0.213, "highest_NQR_line_MHz": 0.161}, "H6": {"Vzz_1e21_V_per_m2": 2.97, "asymmetry": 0.03, "isotope": "2H", "quadrupole_coupling_size_MHz": 0.205, "highest_NQR_line_MHz": 0.155}, "H7": {"Vzz_1e21_V_per_m2": 3.64, "asymmetry": 0.11, "isotope": "2H", "quadrupole_coupling_size_MHz": 0.251, "highest_NQR_line_MHz": 0.196}, "H8": {"Vzz_1e21_V_per_m2": 2.63, "asymmetry": 0.08, "isotope": "2H", "quadrupole_coupling_size_MHz": 0.182, "highest_NQR_line_MHz": 0.14}, "H9": {"Vzz_1e21_V_per_m2": 2.64, "asymmetry": 0.0, "isotope": "2H", "quadrupole_coupling_size_MHz": 0.183, "highest_NQR_line_MHz": 0.137}, "H10": {"Vzz_1e21_V_per_m2": 2.65, "asymmetry": 0.08, "isotope": "2H", "quadrupole_coupling_size_MHz": 0.183, "highest_NQR_line_MHz": 0.141}, "Co": {"Vzz_1e21_V_per_m2": -11.1, "asymmetry": 0.63, "isotope": "59Co", "quadrupole_coupling_size_MHz": 113, "highest_NQR_line_MHz": 23.2}, "C1": {"Vzz_1e21_V_per_m2": 4.37, "asymmetry": 0.35}, "C2": {"Vzz_1e21_V_per_m2": 4.02, "asymmetry": 0.15}, "O1": {"Vzz_1e21_V_per_m2": -17.3, "asymmetry": 0.74, "isotope": "17O", "quadrupole_coupling_size_MHz": 10.7, "highest_NQR_line_MHz": 2.95}, "O2": {"Vzz_1e21_V_per_m2": -14.0, "asymmetry": 0.68, "isotope": "17O", "quadrupole_coupling_size_MHz": 8.66, "highest_NQR_line_MHz": 2.42}, "Cl1": {"Vzz_1e21_V_per_m2": -1.34, "asymmetry": 0.97, "Vzz_axis": "at 80° to the line to its nearest atom, an H", "isotope": "35Cl", "quadrupole_coupling_size_MHz": 2.66, "highest_NQR_line_MHz": 1.52}, "Cl2": {"Vzz_1e21_V_per_m2": 5.5, "asymmetry": 0.45, "Vzz_axis": "towards a neighbouring Co", "isotope": "35Cl", "quadrupole_coupling_size_MHz": 10.9, "highest_NQR_line_MHz": 5.62}}}, "ground_state": {"method": "r²SCAN+U+rVV10", "program": "dft", "energy_above_hull_meV_per_atom": 79, "magnetic_order": "ferromagnetic", "kind_of_order_is_decided_in_this_method": false}, "notes_on_the_results": {"notes": ["By Löwdin's projections, Cl1's p orbital along the axis of Vzz holds 1.91 electrons, and the two across it 1.88 each on average; Cl2's p orbital along the axis of Vzz holds 1.85 electrons, and the two across it 1.93 each on average. These counts move charge from anions to cations, so they compare only between sites with like neighbours, and to about 0.03 electron. In our tests an imbalance of under 0.2 electron followed the gradient poorly.", "Where the asymmetry is near 1, Vzz's sign and axis say little.", "The remaining notes are on the crystal's structure and ground state.", "The magnetic order is undecided, since the lowest states are too close to rank with confidence.", "The gap depends on the order: in r²SCAN+U+rVV10 and on the same k-points, another state, with opposed spins and no net moment, has a gap that is 0.10 eV wider.", "The electrons with a U may settle in several states, and this is the lowest that a search found in this cell."]}, "run_times": {"this_property": ["r²SCAN+U+rVV10 single point with electric field gradients (35 atoms, 120 k-points, spin-polarised): 44 s on 16 vCPUs (AMD EPYC).", "r²SCAN+U+rVV10 single point (35 atoms, 120 k-points, spin-polarised): 55 s on 16 vCPUs (AMD EPYC).", "Together these used 26 vCPU-minutes."]}}